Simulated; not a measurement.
{"property": "core-level binding energies and their shifts (XPS)", "surface": "Si₀.₅Ge₀.₅(100)-(2×1), with one H on each dimer atom", "species": "CH2 (methylene), after a reaction on the surface. It has become CH3 (with H from the slab, bonded to the surface's Si). Within the slab 1 Si–H bond opened.", "structure_from": "r²SCAN+rVV10 in our DFT code relaxed it, after a search with a learned potential. That search was for the whole adsorbate and met this product on the way, so other products may lie lower, and the barrier to it wasn't calculated. In that functional it lies at -4.78 eV from the clean slab and the free adsorbate.", "series": ["Core levels of the products of the adsorption of CHx on Si₀.₅Ge₀.₅(100)-(2×1), with one H on each dimer atom, changing the number of H"], "slab": "The slab was cut from the bulk crystal, with 7 atomic layers and an H-capped back. The lowest 2 layers and their H are held. Here its cell has 28 Si, 28 Ge, 26 H and C in all, on 1.22 nm², which makes 0.82 of the added species per nm². The alloy is one random arrangement, with each layer half Ge and every dimer Si–Ge, whereas Ge gathers at a real face.", "definition": "A binding energy is the energy that takes one electron out of that atom's core shell, with the other electrons relaxed and the nuclei held, as in the main line of an X-ray photoelectron spectrum (XPS). It counts from the clean face's vacuum level, with the substrate's own lines held where they are on the clean face, as spectra are aligned in practice. A measured spectrum counts from the sample's Fermi level, and so lies several eV lower, so it's the distances between the lines here, the substrate's included, that compare with one. A shift is this line less the other, so that a positive one is a higher binding energy. Its initial-state part is the change in the depth of the shell's Kohn–Sham level without a hole, and its final-state part is the rest, which is negative where the hole is better screened. Satellites, multiplets and vibrations are left out.", "method": "Plane-wave PAW DFT in VASP 6.6.1, in r²SCAN, HSE06 and PBEsol, all on that one structure, with a cutoff of 450 eV, real-space projectors, Gaussian smearing of 0.05 eV, a shifted 2×2 mesh, and the Coulomb kernel cut off across the vacuum. The PAW files are Si_GW, Ge_d, H and C. Each energy is the difference of two self-consistent total energies, with and without the hole (ΔSCF). The hole is spherical and has no spin, and the rest of the core is frozen. The runs have no spin. The electron leaves the slab. Our own classical correction turns the thin slab, with a hole in every cell, into a thick solid with one hole. It treats the hole as a charge in a layered dielectric (after Komsa and Pasquarello, Phys. Rev. Lett. 110, 095505, 2013), whose permittivity is the slab's own answer to a field in r²SCAN. With a hole the bands' fillings are held, with few or no empty bands, so VASP's warnings of too few bands and of their order are expected. The energy is minimised until a step gains under 3 meV, or for at most 16 steps (twice, if those still gain over 30), in PBEsol from the ground state's orbitals, and then in each other functional from the last one's. That aims at the state which grows out of the ground state, though where the hole pulls an empty level down, electrons can drift into it. Ge's 3d shell is in the valence, so a hole in its 3p shell stands in for one in 3d. HSE06 took one point of that mesh, plus r²SCAN's change from there to the whole mesh. Charges are Bader's, from critic2, and count the hole's own. They're only a rough guide to a shift, since a hole makes its atom's basin swell, and the border between two atoms of one element moves easily. So a species' gain of Bader electrons overstates what the hole draws from the slab, most of all where its atom is bonded to the surface. A bond here is a distance within about 0.4 Å of the sum of two covalent radii.", "scale": "The calculation gives only differences, so each functional is made to match one measured line of each element, which no shift depends on: C 1s at 290.84 eV in CH4 gas (as given by Wang and Chong, 2025); Si 2p3/2 at 107.1 eV in SiH4 gas (our estimate from the 107.3 eV that Ozaki et al., 2016 give for Si 2p, which we take for the doublet's centre); Ge 3d5/2 at 36.85 eV in GeH4 gas (our estimate from the unresolved doublet's 36.9 eV in Perry and Jolly, 1973, on a later calibration).", "known_errors": "Our lab check was on bare and ended faces of Si, Ge, diamond and SiC, small organic molecules on Si and Ge, and bare III–V faces. r²SCAN missed 31 measured shifts between two lines of one element in one sample by 0.12 eV on average, or 25% of their mean size (HSE06 by 0.12 eV and PBEsol by 0.14 eV), and by 0.6 at most, and had the right sign in 24 of the 25 of 0.2 eV or more. It missed 6 distances between lines of unlike elements by 0.17 eV on average, or 0.06% (HSE06 by 0.16 eV and PBEsol by 0.24 eV), and by 0.3 at most. In a change of those from one species or surface to another it missed by 0.23 eV, or 25% of the changes' mean size. That met our own marks. On the molecules by which we chose the PAW files, r²SCAN's shifts differed on average from those of all-electron PySCF, whose whole core relaxes, by 0.05 eV for C (1%; 10 molecules; 0.03 eV in the final-state part alone), 0.18 eV for Si (7%; 6 molecules; 0.11 eV in the final-state part alone) and 0.04 eV for Ge (1%; 5 molecules; 0.10 eV in the final-state part alone). In tests on a few insulators and semiconductors, a line moved by 0.03 eV on average and 0.16 at most with the holes twice as far apart, at the same coverage (21 holes, in PBEsol); by 0.03 eV on average and 0.10 at most with a thicker slab (9 holes, in PBEsol); by 0.01 eV on average and 0.08 at most with a finer k-mesh (15 holes, in PBEsol); by 0.03 eV on average and 0.13 at most with a cutoff of 600 eV and exact projectors (9 holes, in r²SCAN). Between our thin slabs of one compound, the distance of the substrate's own lines from each other varies by up to about 0.4 eV (0.7 in SrTiO₃). No shift of a surface species from a free molecule was checked against measurements, and such a one also has the error of the face's vacuum level. The lines are for this coverage, and include the field of the species in the other cells. In three PBEsol tests outside metals, a quarter of the coverage moved a line by 0.14 to 0.37 eV, or 14 to 27% of the species' change to the vacuum level. A line also depends on its structure: bonds 0.02 Å shorter moved one molecule's Hf 4f by 0.22 eV.", "substrate": {"about": "Its own lines are of a hole on one atom near the clean slab's middle, which is only 4 Å under its outermost atoms, moved by their initial-state shifts to the mean of that element's atoms there.", "binding_energy_eV": {"Si 2p3/2": {"r²SCAN": 103.95, "HSE06": 104.0, "PBEsol": 104.08}, "Ge 3d5/2": {"r²SCAN": 33.63, "HSE06": 33.68, "PBEsol": 33.69}}, "standard_deviation_of_those_atoms'_levels_in_r²SCAN_eV": {"Si": 0.18, "Ge": 0.12}, "electronic_permittivity_in_the_slab's_middle_in_r²SCAN": 12.4, "change_of_the_vacuum_level_from_the_clean_face's_in_r²SCAN_eV": -0.16}, "lines": [{"line": "C 1s", "atom": "C1", "which_is": "C in CH3, bonded to 3 H, and to Si of the surface", "atoms_like_it_with_itself": 1, "bond_lengths_ang": {"H": [1.09, 1.09, 1.09], "surface Si": [1.88]}, "height_over_the_clean_face's_outermost_heavy_atom_ang": 1.8, "binding_energy_eV": {"r²SCAN": 288.76, "HSE06": 288.76, "PBEsol": 288.78}, "shifts": [{"from": "free CH4's C bonded to 4 H", "eV": {"r²SCAN": -2.08, "HSE06": -2.08, "PBEsol": -2.06}, "initial-state_part_in_r²SCAN_eV": 0.71, "final-state_part_in_r²SCAN_eV": -2.79}], "in_r²SCAN": {"bader_charge_without_and_with_the_hole_e": [-0.7, -1.41], "species'_gain_of_bader_electrons_with_the_hole": 0.29, "correction_for_the_hole's_images_already_included_eV": 2.61}}, {"line": "Si 2p3/2", "atom": "Si2", "which_is": "surface Si bonded to 3 Ge, and to C of the species", "atoms_like_it_with_itself": 1, "bond_lengths_ang": {"Ge": [2.38, 2.4, 2.45], "species C": [1.88]}, "height_over_the_clean_face's_outermost_heavy_atom_ang": 0.0, "binding_energy_eV": {"r²SCAN": 104.2, "HSE06": 104.24, "PBEsol": 104.3}, "shifts": [{"from": "the substrate's own line", "eV": {"r²SCAN": 0.25, "HSE06": 0.24, "PBEsol": 0.22}, "initial-state_part_in_r²SCAN_eV": 0.05, "final-state_part_in_r²SCAN_eV": 0.2}], "in_r²SCAN": {"bader_charge_without_and_with_the_hole_e": [1.07, 0.01], "correction_for_the_hole's_images_already_included_eV": 2.28}}], "agreement_of_the_functionals": {"shifts_whose_sign_they_agree_on": 2, "shifts_whose_sign_they_disagree_on": 0, "their_mean_span": "0.02 eV, or 2% of the shifts' mean size"}, "clean_face's_top_atoms'_binding_energies_in_r²SCAN_eV": ["Si bonded to H and 3 Ge, 0.0 Å deep: 104.17", "Si bonded to H, Si and 2 Ge, 0.1 Å deep: 104.14", "Si bonded to H, 2 Si and Ge, 0.1 Å deep: 104.13", "Si bonded to Si and 3 Ge, 1.3 Å deep: 103.95"], "structure": {"about": "In Å, with z along the outward normal. The atoms with lines are numbered, and the rest of the species and the slab's nearest atoms follow.", "cell_ang": [[11.067, 0.0, 0.0], [0.0, 11.067, 0.0], [0.0, 0.0, 22.0]], "atoms": ["C1 0.00 0.00 0.00", "Si2 -0.45 0.51 -1.76", "H 0.38 0.85 0.57", "H 0.77 -0.77 -0.02", "H -0.87 -0.40 0.52", "Ge 1.36 1.45 -3.00", "Ge -1.34 -1.28 -3.07", "Ge -2.17 2.25 -1.80", "H -2.81 -2.55 -0.32", "H 2.92 -3.01 -0.35", "H -2.60 2.62 -0.38", "H 2.74 3.01 -0.36"]}, "run_times": ["the ground state of a slab in VASP, in PBEsol and then r²SCAN, with its answer to a field (83 atoms): 549 s on 16 vCPUs (AMD EPYC).", "the ground state of a slab in VASP, in PBEsol and then r²SCAN and then HSE06 (83 atoms): 1,065 s on 16 vCPUs (AMD EPYC).", "a core hole of a slab in VASP, in PBEsol and then r²SCAN, 2 runs (83 atoms): 341 to 490 s each on 16 vCPUs (AMD EPYC).", "a core hole of a slab in VASP, in PBEsol and then r²SCAN and then HSE06, 2 runs (83 atoms): 667 to 763 s each on 16 vCPUs (AMD EPYC)."]}